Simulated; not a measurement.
{"material": "β-Al₁.₅Ga₀.₅O₃/β-Al₀.₇₅Ga₁.₂₅O₃ on β-Al₁.₅Ga₀.₅O₃(−201)", "family": "junctions of β-Ga₂O₃'s alloys", "design": {"substrate": "beta-Al1.5Ga0.5O3", "face": "-201", "first": "beta-Al1.5Ga0.5O3", "second": "beta-Al0.75Ga1.25O3"}, "junction": "β-Al₁.₅Ga₀.₅O₃/β-Al₀.₇₅Ga₁.₂₅O₃ on β-Al₁.₅Ga₀.₅O₃(−201)", "structure": "β-gallia", "substrate": "β-Al₁.₅Ga₀.₅O₃", "face": "(−201)", "method": {"program": "dft", "version": "0.2.0 for most permittivities and relaxations of superlattices", "settings": "PAW at 520 eV. Each layer is relaxed in r²SCAN as a strained bulk crystal. Its band edges are those of a dielectric-dependent hybrid, which is PBE0 with its share of exact exchange set once to the inverse of the layer's electronic permittivity in r²SCAN. r²SCAN adds the shifts from a finer k-mesh and from spin–orbit coupling. The potentials at the atoms of an r²SCAN superlattice line up the two layers, whose middles are held while the interfaces relax, and the barriers are the mean of its two interfaces'."}, "check_against_measurements": {"summary": "The barrier for electrons was compared with 10 measured junctions of β-(Al,Ga)₂O₃ on β-Ga₂O₃ (Bhuiyan et al., 2020, 2021 and 2023; Wakabayashi et al., 2018), each a valence offset from photoemission plus measured gaps, with up to 52% Al, which was rounded to eighths. Its mean error was 0.07 eV in a value and 0.12 eV in a change between two junctions, but nine of the ten come from one laboratory and are uncertain by 0.15 to 0.2 eV, and four are on (100), which isn't offered here since its calculated value depends by up to 0.2 eV on where the alloy's cell is cut. The barrier for holes, on which the type of alignment rests, failed its check, and the face's effect, alloys with In or more Al, other substrates and the gaps are unchecked.", "properties": {"barrier for electrons": {"bar": "met", "least_change_taken_as_resolved": "0.2 eV"}}, "failed": {"barrier for holes": "an error in a change of 0.133 eV, against a bar of 0.06 and 0.125 for predicting no change"}}, "warnings": "An alloy is one small ordered cell, the interfaces are undoped, and the atoms don't vibrate. Whether a layer could be grown, or would relax its strain, separate or take another structure, is untested.", "definitions": "The barrier for electrons is the second layer's conduction edge less the first's, and that for holes is the first's valence edge less the second's. Of the four methods, the last is the result, and the only one that the check against measurements speaks of. The substrate only sets the lattice in the plane. Strain is positive under tension, against a lattice that in an alloy is interpolated linearly between calculated ones.", "barriers_from_the_first_layer_into_the_second_eV": {"r²SCAN": {"electrons": -0.635, "holes": -0.045}, "HSE06": {"electrons": -0.593, "holes": -0.064}, "dielectric-dependent hybrid": {"electrons": -0.693, "holes": -0.248}, "that hybrid with spin–orbit coupling": {"electrons": -0.693, "holes": -0.248}}, "calculated_alignment": "straddling (type I)", "layers": [{"material": "β-Al₁.₅Ga₀.₅O₃", "is_an_ordered_model_of_an_alloy": true, "strains_along_the_cell_vectors_in_the_plane_percent": [0.0, 0.0], "principal_strains_in_the_plane_percent": [0.0, 0.0], "strain_along_the_growth_percent": -0.07, "mean_bonds_A": {"Al–O": 1.928, "Al–O in tetrahedra": 1.771, "Ga–O in tetrahedra": 1.837}, "electronic_permittivity_r2scan": 3.16, "share_of_exact_exchange": 0.317, "orbitals_of_the_edges_r2scan": {"valence": {"O 2p": 0.98, "Al 3p": 0.01}, "conduction": {"O 2s": 0.3, "O 2p": 0.085, "Al 3s": 0.257, "Al 3p": 0.016, "Ga 4s": 0.339}}, "gap_eV": {"r²SCAN": 4.451, "HSE06": 5.583, "dielectric-dependent hybrid": 7.043, "that hybrid with spin–orbit coupling": 7.043}, "structure_before_relaxing_A": {"symbols": ["O", "O", "O", "O", "O", "O", "O", "O", "O", "O", "O", "O", "Al", "Al", "Al", "Al", "Al", "Ga", "Al", "Ga"], "cell": [[14.325153, 0.0, 0.0], [0.0, 2.942, 0.0], [3.343891, 0.0, 4.57529]], "positions": [[3.203876, 0.0, 0.992838], [10.366453, 1.471, 0.992838], [12.697159, 0.0, 1.006564], [5.534582, 1.471, 1.006564], [7.991407, 0.0, 1.212452], [15.153984, 1.471, 1.212452], [9.677637, 0.0, 3.362838], [2.515061, 1.471, 3.362838], [4.971885, 0.0, 3.568726], [12.134462, 1.471, 3.568726], [14.465169, 0.0, 3.582452], [7.302592, 1.471, 3.582452], [4.890615, 0.0, 0.027452], [12.053192, 1.471, 0.027452], [12.778429, 0.0, 4.547839], [5.615852, 1.471, 4.547839], [14.323288, 0.0, 1.761487], [7.160711, 1.471, 1.761487], [3.345757, 0.0, 2.813804], [10.508333, 1.471, 2.813804]]}, "structure_after_relaxing_A": {"symbols": ["O", "O", "O", "O", "O", "O", "O", "O", "O", "O", "O", "O", "Al", "Al", "Al", "Al", "Al", "Ga", "Al", "Ga"], "cell": [[14.325153, 0.0, 0.0], [0.0, 2.942, 0.0], [3.348501, 0.0, 4.571958]], "positions": [[3.188317, -0.0, 1.02636], [10.414998, 1.471, 0.946101], [12.755932, 0.0, 0.943099], [5.495073, 1.471, 0.998273], [8.058493, 0.0, 1.163634], [15.134179, 1.471, 1.226789], [9.615161, -0.0, 3.408324], [2.539475, 1.471, 3.345169], [4.917722, -0.0, 3.628859], [12.178581, 1.471, 3.573685], [14.485337, 0.0, 3.545599], [7.258656, 1.471, 3.625858], [4.839813, -0.0, 0.031655], [12.090668, 1.471, -0.023283], [12.83384, 0.0, 4.540303], [5.582986, 1.471, 4.595241], [14.320779, -0.0, 1.751688], [7.15176, 1.471, 1.763089], [3.352875, 0.0, 2.82027], [10.521894, 1.471, 2.808869]]}}, {"material": "β-Al₀.₇₅Ga₁.₂₅O₃", "is_an_ordered_model_of_an_alloy": true, "strains_along_the_cell_vectors_in_the_plane_percent": [-1.41, -1.64], "principal_strains_in_the_plane_percent": [-1.64, -1.41], "strain_along_the_growth_percent": 0.96, "mean_bonds_A": {"Al–O": 1.92, "Ga–O": 1.974, "Ga–O in tetrahedra": 1.835}, "electronic_permittivity_r2scan": 3.43, "share_of_exact_exchange": 0.291, "orbitals_of_the_edges_r2scan": {"valence": {"O 2p": 0.982, "Ga 4p": 0.006}, "conduction": {"O 2s": 0.31, "O 2p": 0.054, "Al 3s": 0.124, "Ga 4s": 0.494, "Ga 4p": 0.016}}, "gap_eV": {"r²SCAN": 3.772, "HSE06": 4.927, "dielectric-dependent hybrid": 6.102, "that hybrid with spin–orbit coupling": 6.102}, "structure_before_relaxing_A": {"symbols": ["O", "O", "O", "O", "O", "O", "O", "O", "O", "O", "O", "O", "Al", "Al", "Al", "Ga", "Ga", "Ga", "Ga", "Ga"], "cell": [[14.325153, 0.0, 0.0], [0.0, 2.942, 0.0], [3.416664, 0.0, 4.675892]], "positions": [[3.219668, 0.0, 1.014669], [10.382244, 1.471, 1.014669], [12.713169, 0.0, 1.028696], [5.550592, 1.471, 1.028696], [8.010692, 0.0, 1.239112], [15.173269, 1.471, 1.239112], [9.731125, 0.0, 3.436781], [2.568549, 1.471, 3.436781], [5.028648, 0.0, 3.647196], [12.191225, 1.471, 3.647196], [14.52215, 0.0, 3.661224], [7.359573, 1.471, 3.661224], [4.891052, 0.0, 0.028055], [12.053629, 1.471, 0.028055], [12.850765, 0.0, 4.647837], [5.688189, 1.471, 4.647837], [14.351305, 0.0, 1.800219], [7.188729, 1.471, 1.800219], [3.390512, 0.0, 2.875674], [10.553089, 1.471, 2.875674]]}, "structure_after_relaxing_A": {"symbols": ["O", "O", "O", "O", "O", "O", "O", "O", "O", "O", "O", "O", "Al", "Al", "Al", "Ga", "Ga", "Ga", "Ga", "Ga"], "cell": [[14.325153, 0.0, 0.0], [0.0, 2.942, 0.0], [3.360144, 0.0, 4.677621]], "positions": [[3.253068, 0.0, 0.998596], [10.368776, 1.471, 0.986817], [12.644967, 0.0, 1.00604], [5.544346, 1.471, 0.976697], [8.051871, 0.0, 1.198285], [15.149011, 1.471, 1.250928], [9.674081, 0.0, 3.464558], [2.461155, 1.471, 3.488268], [4.995505, 0.0, 3.605651], [12.189896, 1.471, 3.675974], [14.464331, 0.0, 3.712685], [7.370862, 1.471, 3.673011], [4.917074, 0.0, -0.001259], [12.022652, 1.471, 0.016903], [12.804476, 0.0, 4.679324], [5.629128, 1.471, 4.66467], [14.256116, 0.0, 1.859696], [7.163751, 1.471, 1.817841], [3.334541, 0.0, 2.853509], [10.557371, 1.471, 2.84802]]}}], "superlattice": {"thicknesses_A": {"β-Al₀.₇₅Ga₁.₂₅O₃": 14.0, "β-Al₁.₅Ga₀.₅O₃": 13.7}, "atoms_held": [1, 4, 7, 10, 13, 16, 19, 22, 25, 28, 31, 34, 37, 40, 43, 46, 49, 52, 55, 58, 61, 64, 67, 70, 73, 76, 79, 82, 85, 88, 91, 94, 97, 100, 103, 106, 109, 112, 115, 118], "structure_before_relaxing_A": {"symbols": ["O", "O", "O", "O", "O", "O", "O", "O", "O", "O", "O", "O", "O", "O", "O", "O", "O", "O", "O", "O", "O", "O", "O", "O", "O", "O", "O", "O", "O", "O", "O", "O", "O", "O", "O", "O", "Al", "Al", "Al", "Al", "Al", "Al", "Al", "Al", "Al", "Ga", "Ga", "Ga", "Ga", "Ga", "Ga", "Ga", "Ga", "Ga", "Ga", "Ga", "Ga", "Ga", "Ga", "Ga", "O", "O", "O", "O", "O", "O", "O", "O", "O", "O", "O", "O", "O", "O", "O", "O", "O", "O", "O", "O", "O", "O", "O", "O", "O", "O", "O", "O", "O", "O", "O", "O", "O", "O", "O", "O", "Al", "Al", "Al", "Al", "Al", "Al", "Al", "Al", "Al", "Al", "Al", "Al", "Al", "Al", "Al", "Ga", "Ga", "Ga", "Al", "Al", "Al", "Ga", "Ga", "Ga"], "cell": [[14.325153, 0.0, 0.0], [0.0, 2.942, 0.0], [5.800782, 0.0, 27.748737]], "positions": [[3.253068, 0.0, 0.998596], [6.613212, 0.0, 5.676217], [9.973356, 0.0, 10.353838], [10.368776, 1.471, 0.986817], [13.72892, 1.471, 5.664438], [2.763911, 1.471, 10.342059], [12.644967, 0.0, 1.00604], [1.679958, 0.0, 5.683661], [5.040102, 0.0, 10.361282], [5.544346, 1.471, 0.976697], [8.90449, 1.471, 5.654318], [12.264634, 1.471, 10.331939], [8.051871, 0.0, 1.198285], [11.412015, 0.0, 5.875906], [14.772159, 0.0, 10.553527], [0.823858, 1.471, 1.250928], [4.184002, 1.471, 5.928549], [7.544146, 1.471, 10.60617], [9.674081, 0.0, 3.464558], [13.034225, 0.0, 8.142179], [16.394369, 0.0, 12.8198], [2.461155, 1.471, 3.488268], [5.821299, 1.471, 8.165889], [9.181443, 1.471, 12.84351], [4.995505, 0.0, 3.605651], [8.355649, 0.0, 8.283272], [11.715793, 0.0, 12.960893], [12.189896, 1.471, 3.675974], [15.55004, 1.471, 8.353595], [4.585031, 1.471, 13.031216], [14.464331, 0.0, 3.712685], [3.499322, 0.0, 8.390306], [6.859466, 0.0, 13.067927], [7.370862, 1.471, 3.673011], [10.731006, 1.471, 8.350632], [14.09115, 1.471, 13.028253], [10.717856, 0.0, 27.747478], [8.277218, 0.0, 4.676362], [11.637362, 0.0, 9.353983], [12.022652, 1.471, 0.016903], [1.057643, 1.471, 4.694524], [4.417787, 1.471, 9.372145], [12.804476, 0.0, 4.679324], [16.16462, 0.0, 9.356945], [5.199611, 0.0, 14.034566], [5.629128, 1.471, 4.66467], [8.989272, 1.471, 9.342291], [12.349416, 1.471, 14.019912], [14.256116, 0.0, 1.859696], [3.291107, 0.0, 6.537317], [6.651251, 0.0, 11.214938], [7.163751, 1.471, 1.817841], [10.523895, 1.471, 6.495462], [13.884039, 1.471, 11.173083], [3.334541, 0.0, 2.853509], [6.694685, 0.0, 7.53113], [10.054829, 0.0, 12.208751], [10.557371, 1.471, 2.84802], [13.917515, 1.471, 7.525641], [2.952506, 1.471, 12.203262], [13.268749, 0.0, 15.059223], [16.61725, 0.0, 19.631181], [5.640598, 0.0, 24.203139], [6.170277, 1.471, 14.978964], [9.518778, 1.471, 19.550922], [12.867279, 1.471, 24.12288], [8.511211, 0.0, 14.975962], [11.859712, 0.0, 19.54792], [15.208213, 0.0, 24.119878], [15.575505, 1.471, 15.031136], [4.598853, 1.471, 19.603094], [7.947354, 1.471, 24.175052], [3.813772, 0.0, 15.196497], [7.162273, 0.0, 19.768455], [10.510774, 0.0, 24.340413], [10.889458, 1.471, 15.259652], [14.237959, 1.471, 19.83161], [17.58646, 1.471, 24.403568], [5.37044, 0.0, 17.441187], [8.718941, 0.0, 22.013145], [12.067442, 0.0, 26.585103], [12.619907, 1.471, 17.378032], [15.968408, 1.471, 21.94999], [19.316909, 1.471, 26.521948], [14.998154, 0.0, 17.661722], [18.346655, 0.0, 22.23368], [7.370003, 0.0, 26.805638], [7.93386, 1.471, 17.606548], [11.282361, 1.471, 22.178506], [14.630862, 1.471, 26.750464], [10.240616, 0.0, 17.578462], [13.589117, 0.0, 22.15042], [16.937618, 0.0, 26.722378], [17.339088, 1.471, 17.658721], [6.362436, 1.471, 22.230679], [9.710937, 1.471, 26.802637], [14.920245, 0.0, 14.064518], [3.943593, 0.0, 18.636476], [7.292094, 0.0, 23.208434], [7.845947, 1.471, 14.00958], [11.194448, 1.471, 18.581538], [14.542949, 1.471, 23.153496], [8.589119, 0.0, 18.573166], [11.93762, 0.0, 23.145124], [15.286121, 0.0, 27.717082], [15.663418, 1.471, 18.628104], [19.011919, 1.471, 23.200062], [2.234485, 1.471, 0.023283], [10.076058, 0.0, 15.784551], [13.424559, 0.0, 20.356509], [16.77306, 0.0, 24.928467], [17.232192, 1.471, 15.795952], [6.25554, 1.471, 20.36791], [9.604041, 1.471, 24.939868], [13.433307, 0.0, 16.853133], [16.781808, 0.0, 21.425091], [5.805156, 0.0, 25.997049], [6.277173, 1.471, 16.841732], [9.625674, 1.471, 21.41369], [12.974175, 1.471, 25.985648]]}, "structure_after_relaxing_A": {"symbols": ["O", "O", "O", "O", "O", "O", "O", "O", "O", "O", "O", "O", "O", "O", "O", "O", "O", "O", "O", "O", "O", "O", "O", "O", "O", "O", "O", "O", "O", "O", "O", "O", "O", "O", "O", "O", "Al", "Al", "Al", "Al", "Al", "Al", "Al", "Al", "Al", "Ga", "Ga", "Ga", "Ga", "Ga", "Ga", "Ga", "Ga", "Ga", "Ga", "Ga", "Ga", "Ga", "Ga", "Ga", "O", "O", "O", "O", "O", "O", "O", "O", "O", "O", "O", "O", "O", "O", "O", "O", "O", "O", "O", "O", "O", "O", "O", "O", "O", "O", "O", "O", "O", "O", "O", "O", "O", "O", "O", "O", "Al", "Al", "Al", "Al", "Al", "Al", "Al", "Al", "Al", "Al", "Al", "Al", "Al", "Al", "Al", "Ga", "Ga", "Ga", "Al", "Al", "Al", "Ga", "Ga", "Ga"], "cell": [[14.325153, 0.0, 0.0], [0.0, 2.942, 0.0], [5.800782, 0.0, 27.748737]], "positions": [[3.191485, -0.0, 0.991899], [6.613212, 0.0, 5.676217], [9.977088, -0.0, 10.346197], [10.401154, 1.471, 0.971532], [13.72892, 1.471, 5.664438], [2.761297, 1.471, 10.340406], [12.687656, -0.0, 0.973443], [1.679958, 0.0, 5.683661], [5.038436, -0.0, 10.360374], [5.51434, 1.471, 1.008427], [8.90449, 1.471, 5.654318], [12.259948, 1.471, 10.333491], [8.055211, -0.0, 1.194974], [11.412015, 0.0, 5.875906], [14.770638, 0.0, 10.557403], [0.876662, 1.471, 1.247141], [4.184002, 1.471, 5.928549], [7.541044, 1.471, 10.592651], [9.674244, -0.0, 3.454651], [13.034225, 0.0, 8.142179], [16.38961, 0.0, 12.820632], [2.464402, 1.471, 3.497645], [5.821299, 1.471, 8.165889], [9.185727, 1.471, 12.807919], [4.989013, -0.0, 3.603265], [8.355649, 0.0, 8.283272], [11.716293, 0.0, 12.98271], [12.189147, 1.471, 3.67357], [15.55004, 1.471, 8.353595], [4.588338, 1.471, 13.012395], [14.465716, -0.0, 3.704575], [3.499322, 0.0, 8.390306], [6.870893, -0.0, 13.054872], [7.370155, 1.471, 3.671438], [10.731006, 1.471, 8.350632], [14.078676, 1.471, 13.030245], [10.66502, 0.0, 27.791823], [8.277218, 0.0, 4.676362], [11.63474, -0.0, 9.348693], [12.06274, 1.471, -0.015885], [1.057643, 1.471, 4.694524], [4.418394, 1.471, 9.370028], [12.804872, -0.0, 4.673689], [16.16462, 0.0, 9.356945], [5.216152, -0.0, 14.003503], [5.625313, 1.471, 4.661125], [8.989272, 1.471, 9.342291], [12.341555, 1.471, 14.048175], [14.296466, -0.0, 1.843355], [3.291107, 0.0, 6.537317], [6.654821, -0.0, 11.204684], [7.160526, 1.471, 1.81574], [10.523895, 1.471, 6.495462], [13.878254, 1.471, 11.172194], [3.325667, -0.0, 2.848025], [6.694685, 0.0, 7.53113], [10.069411, -0.0, 12.197116], [10.561187, 1.471, 2.840389], [13.917515, 1.471, 7.525641], [2.947856, 1.471, 12.198294], [13.333735, 0.0, 15.065099], [16.61725, 0.0, 19.631181], [5.638171, 0.0, 24.211374], [6.139972, 1.471, 14.994352], [9.518778, 1.471, 19.550922], [12.870173, 1.471, 24.124278], [8.470388, 0.0, 15.005565], [11.859712, 0.0, 19.54792], [15.209089, 0.0, 24.121812], [15.607758, 1.471, 14.997723], [4.598853, 1.471, 19.603094], [7.952808, 1.471, 24.173514], [3.812925, 0.0, 15.200299], [7.162273, 0.0, 19.768455], [10.513114, -0.0, 24.336002], [10.835763, 1.471, 15.263027], [14.237959, 1.471, 19.83161], [17.587196, 1.471, 24.413198], [5.369864, 0.0, 17.4507], [8.718941, 0.0, 22.013145], [12.074912, -0.0, 26.583096], [12.617275, 1.471, 17.367829], [15.968408, 1.471, 21.94999], [19.311533, 1.471, 26.55194], [15.003191, 0.0, 17.665012], [18.346655, 0.0, 22.23368], [7.372249, -0.0, 26.790022], [7.934311, 1.471, 17.609712], [11.282361, 1.471, 22.178506], [14.629651, 1.471, 26.769885], [10.239051, 0.0, 17.586205], [13.589117, 0.0, 22.15042], [16.928568, 0.0, 26.734396], [17.339511, 1.471, 17.660117], [6.362436, 1.471, 22.230679], [9.725473, 1.471, 26.799183], [14.975926, -0.0, 14.017899], [3.943593, 0.0, 18.636476], [7.294872, 0.0, 23.213889], [7.807708, 1.471, 14.040094], [11.194448, 1.471, 18.581538], [14.542268, 1.471, 23.155612], [8.588274, 0.0, 18.579361], [11.93762, 0.0, 23.145124], [15.271342, 0.0, 27.749502], [15.667282, 1.471, 18.631937], [19.011919, 1.471, 23.200062], [2.246293, 1.471, -9e-06], [10.03612, 0.0, 15.800254], [13.424559, 0.0, 20.356509], [16.769768, 0.0, 24.938307], [17.237701, 1.471, 15.797894], [6.25554, 1.471, 20.36791], [9.610966, 1.471, 24.940141], [13.442451, 0.0, 16.857603], [16.781808, 0.0, 21.425091], [5.795394, 0.0, 26.009087], [6.273784, 1.471, 16.850061], [9.625674, 1.471, 21.41369], [12.981362, 1.471, 25.989955]]}}, "run_times": ["r²SCAN relaxation of a strained layer in the DFT code, 2 runs (20 atoms): 25 to 26 s each on 16 vCPUs (AMD EPYC, Intel Xeon).", "r²SCAN bands and permittivity of a strained layer in the DFT code, 2 runs (20 atoms): 68 to 74 s each on 16 vCPUs (AMD EPYC, Intel Xeon).", "r²SCAN, HSE06, dielectric-dependent hybrid and spin–orbit levels of a strained layer in the DFT code, 2 runs (20 atoms): 62 to 84 s each on 16 vCPUs (AMD EPYC).", "r²SCAN relaxation of the superlattice (120 atoms): 108 s on 16 vCPUs (Intel Xeon)."]}